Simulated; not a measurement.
{"formula": "C2H6N4O4PRb", "space_group": "Fdd2", "property": "band gap under pressure", "method": {"name": "r²SCAN+rVV10, from cells of slightly less and more volume with the shape and atoms relaxed, at 0 K", "program": "dft", "known_error": "In our tests of r²SCAN on nine mostly stiff crystals without moments, the gap's dE/d ln V was on average 1.0 eV from the measured one and its dE/dP 7 meV per GPa, though a soft crystal's error per GPa can be many times that."}, "notes": ["The remaining notes are on the crystal's structure and ground state.", "The gap in r²SCAN+rVV10 is typically 20 to 30% too narrow, by our tests."], "caution": "Some of these results are doubtful; see the notes after them.", "structure": {"cell": {"a": 10.609, "b": 12.538, "c": 11.061}, "sites": [["Rb", "8a", 0, 0, -0.0008], ["C", "16b", 0.0845, 0.1375, 0.7157], ["P", "8a", 0, 0, 0.3196], ["O", "16b", 0.0129, 0.3608, 0.2801], ["O", "16b", 0.0295, 0.1008, 0.253], ["N", "16b", 0.0984, 0.2978, 0.9512], ["N", "16b", 0.1247, 0.229, 0.6607], ["H", "16b", 0.0312, 0.2929, 0.8866], ["H", "16b", 0.0715, 0.2941, 0.6839], ["H", "16b", 0.1113, 0.4792, 0.2317]], "relaxed_in": "r²SCAN+rVV10", "starting_structure": "a calculated one from the Materials Project"}, "values": {"gap_slope_with_pressure_meV_per_GPa": -11.6, "gap_slope_with_log_volume_eV": 0.35, "least_direct_gap_slope_with_log_volume_eV": 0.27, "hydrostatic_bulk_modulus_GPa": 30.3}, "ground_state": {"method": "r²SCAN+rVV10", "program": "dft", "energy_above_hull_meV_per_atom": 21, "band_gap_eV": 5.93, "magnetic_order": "none"}, "notes_on_the_results": {"notes": ["With 2% less and more volume (steps of 0.02 in ln V), and the shape and atoms relaxed, the pressure changes by +0.65 and −0.56 GPa, which is a bulk modulus of 30.3 GPa. Each 1% of volume changes a by 0.29%, b by 0.23% and c by 0.48%.", "The r²SCAN+rVV10 gap changes by −10 meV when squeezed and by +4 meV when stretched, so dE/d ln V is 0.35 eV and dE/dP is −11.6 meV per GPa. The two sides differ, so that slope is rough.", "The least direct gap changes by −7 meV when squeezed and by +4 meV when stretched, so its dE/d ln V is 0.27 eV and its dE/dP is −8.9 meV per GPa.", "A slope of under 1 eV in the volume is within the method's error, so even its sign is unsure."]}, "run_times": {"this_property": ["r²SCAN+rVV10 relaxation in a fixed cell, 8 runs (36 atoms, 5×5×5 k-mesh): from 24 s (3 steps) to 51 s (8 steps) on 16 vCPUs (AMD EPYC), summing to 4.8 min.", "r²SCAN+rVV10 single point with band energies, 3 runs (36 atoms, 3×3×3 k-mesh): from 10 s to 17 s (both of those: bands at 22 k-points) on 16 vCPUs (AMD EPYC), summing to 40 s.", "Together these used 87 vCPU-minutes."]}}